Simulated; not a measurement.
{"formula": "Zn3O(SO4)2", "space_group": "Cmcm", "property": "Seebeck coefficient against doping and temperature", "of": {"carriers": "electrons"}, "method": {"name": "Boltzmann equation at a constant relaxation time, on r²SCAN's bands with spin–orbit coupling", "program": "The DFT code and BoltzTraP2 26.3.1", "known_error": "In our only tests with gaps over 1 eV in r²SCAN, on three oxides and TiCoSb, whose gaps reach 2.2 eV, it fell short of all 14 measured coefficients, typically by a third."}, "notes": ["BoltzTraP2 interpolated the bands from 88 k-points that symmetry leaves distinct, and misses further points near the edges by about 1 meV.", "Each mass is that of one parabolic band with as many electrons and the same conductivity or Seebeck coefficient.", "The values without an axis are for grains of all orientations side by side.", "While one sign of carrier conducts, the coefficient depends on how the relaxation time changes with energy, and not on its length. The second set of values has scattering in proportion to the density of states, which in doped crystals missed measurements by more, nearly always falling short, and sometimes had the wrong sign.", "The highest power factor is sought among the dopings of 10¹⁷ to 10²¹ per cm³ that give the coefficient the carriers' own sign, and leave the Fermi level within 0.5 eV of the gap.", "Doping only moves the Fermi level in the static crystal's bands, which is crude at 10²¹ per cm³. Phonon drag and polarons are left out, and whether the crystal can be so doped or so heated isn't calculated.", "The remaining notes are on the crystal's structure and ground state.", "The gap in r²SCAN is typically 20 to 30% too narrow, by our tests."], "caution": "Some of these results are doubtful; see the notes after them.", "values": {"net_doping_per_cm3": [1e+18, 1e+19, 1e+20, 1e+21], "seebeck_coefficient_microvolt_per_K": {"300 K": [-392, -202, -63, null], "600 K": [-482, -286, -116, null], "900 K": [-535, -338, -156, null]}, "seebeck_coefficient_with_scattering_by_density_of_states_microvolt_per_K": {"300 K": [-342, -160, -40, null], "600 K": [-433, -240, -80, null], "900 K": [-485, -289, -114, null]}, "seebeck_coefficient_by_axis_microvolt_per_K": {"a": {"300 K": [-391, -202, -62, null], "600 K": [-481, -286, -115, null], "900 K": [-534, -338, -156, null]}, "b": {"300 K": [-391, -202, -63, null], "600 K": [-481, -286, -115, null], "900 K": [-535, -338, -156, null]}, "c": {"300 K": [-392, -202, -63, null], "600 K": [-482, -287, -116, null], "900 K": [-536, -339, -157, null]}}, "conductivity_over_relaxation_time_1e18_per_ohm_m_s": {"300 K": [0.061, 0.61, 5.8, null], "600 K": [0.06, 0.59, 5.8, null], "900 K": [0.058, 0.58, 5.6, null]}, "conductivity_over_relaxation_time_by_axis_1e18_per_ohm_m_s": {"a": {"300 K": [0.061, 0.61, 5.8, null], "600 K": [0.059, 0.59, 5.7, null], "900 K": [0.058, 0.57, 5.6, null]}, "b": {"300 K": [0.057, 0.57, 5.4, null], "600 K": [0.056, 0.55, 5.3, null], "900 K": [0.054, 0.54, 5.2, null]}, "c": {"300 K": [0.066, 0.65, 6.3, null], "600 K": [0.064, 0.64, 6.2, null], "900 K": [0.063, 0.62, 6.1, null]}}, "fermi_level_above_the_conduction_band_bottom_eV": {"300 K": [-0.05, 0.02, 0.17, null], "600 K": [-0.16, -0.03, 0.15, null], "900 K": [-0.29, -0.1, 0.13, null]}, "conductivity_mass_in_electron_masses": {"300 K": [0.46, 0.46, 0.48, null], "600 K": [0.47, 0.47, 0.49, null], "900 K": [0.48, 0.49, 0.5, null]}, "seebeck_mass_in_electron_masses": {"300 K": [0.45, 0.45, 0.46, null], "600 K": [0.46, 0.46, 0.46, null], "900 K": [0.46, 0.46, 0.47, null]}, "highest_power_factor_over_relaxation_time_1e10_W_per_m_K2_s": {"300 K": 2.8, "600 K": 7.8, "900 K": 14}, "doping_at_that_power_factor_per_cm3": {"300 K": 3e+19, "600 K": 8e+19, "900 K": 1e+20}, "seebeck_coefficient_at_that_power_factor_microvolt_per_K": {"300 K": -131, "600 K": -132, "900 K": -136}, "gap_of_these_bands_eV": 4.17}, "structure": {"cell": {"a": 14.119, "b": 7.375, "c": 6.653}, "sites": [["Zn", "4a", 0, 0, 0], ["Zn", "8g", 0.121, 0.2591, 0.25], ["S", "8g", 0.1463, 0.6956, 0.25], ["O", "4c", 0, 0.1257, 0.25], ["O", "8g", 0.0996, 0.5176, 0.25], ["O", "8g", 0.2492, 0.6677, 0.25], ["O", "16h", 0.1158, 0.2001, 0.5702]], "relaxed_in": "r²SCAN", "starting_structure": "a calculated one from the Materials Cloud three-dimensional crystals database, as copied in the data set Massive Atomic Diversity"}, "ground_state": {"method": "r²SCAN", "program": "dft", "energy_above_hull_meV_per_atom": 7, "magnetic_order": "none"}, "notes_on_the_results": {"notes": ["The bands have a gap of 4.17 eV, against a gap of 4.18 eV without spin–orbit coupling.", "Within 0.3 eV of their bottom, the conduction bands have minima at Γ (one valley).", "A null Seebeck coefficient at one doping is where the Fermi level would lie over 0.5 eV beyond the gap, which wasn't calculated."]}, "run_times": {"this_property": ["r²SCAN+SOC single point with band energies, 3 runs (28 atoms, 36 k-points): from 18 s (bands at 27 k-points) to 50 s (bands at 30 k-points) on 16 vCPUs, summing to 1.9 min.", "BoltzTraP2, band interpolation and Boltzmann transport (28 atoms, 13 bands, 88 irreducible k-points): 6 s on 4 vCPUs (AMD EPYC).", "BoltzTraP2, band interpolation and search for valleys (28 atoms, 13 bands, 88 irreducible k-points): 3 s on 4 vCPUs (AMD EPYC).", "Together these used 32 vCPU-minutes."]}}